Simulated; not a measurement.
{"material": "I4/mmm KrF₂(211) on I4/mmm XeF₂(110)", "family": "junctions of semiconductors and insulators", "design": {"substrate": "XeF2", "film": "KrF2", "fit": 1}, "method": "One abrupt interface between two stoichiometric slabs in vacuum, at 0 K, with the film strained to the substrate. Indices are on the axes of each space group's standard setting. Each crystal was relaxed beforehand in r²SCAN+rVV10 in VASP. The learned potential PET-MAD ranked its faces and endings, and with D3 chose the arrangement, and but for magnetic metals and some other magnets set the film's thinning and inner displacements and each slab's far face, which DFT holds as they are. r²SCAN+rVV10 in our DFT code (PAW, 480 eV, dipole correction) relaxed up to 6 Å on each side of the interface, and the same atoms of each slab alone, for up to three pairs of endings. The values are those of the pair with the highest work of separation less the cost of its two cuts, which is the potential's less what the bare slabs gain in DFT. Band edges are those of the unstrained bulk crystals in HSE06, plus any spin–orbit shift from r²SCAN in VASP, lined up by the atoms' potentials in each slab's middle, and followed to the interface along any field there.", "check_against_measurements": {"summary": "The valence offsets were compared with published measurements on 103 pairs, whatever face was measured, and the conduction offsets on 40, many of them derived from measured gaps. They were 0.91 and 0.93 eV off (root mean square). Half of the valence offsets were within 0.38 eV, but 19 missed by over 1 eV, and the worst by 3.9 eV. Sorted afterwards, those with a face that is said to be made neutral by a partly filled plane, or with a warning of a field, did no better than predicting no change, and those with a gap of over 6 eV were about 1.2 eV off. The work and the dipole are unchecked. About a fifth of the library was added after this comparison: most of its magnets, ordered alloys and semimetals, every crystal of over 24 atoms, and those with Pr, Nd or a noble gas.", "properties": {"valence offset": {"bar": "missed, with a mean error in a change of 0.92 eV, against a bar of 0.35 and 1.76 for predicting no change", "least_change_taken_as_resolved": "0.95 eV"}, "conduction offset": {"bar": "missed, with a mean error in a change of 0.70 eV, against a bar of 0.35 and 1.42 for predicting no change", "least_change_taken_as_resolved": "0.95 eV"}}}, "known_limit": "Our DFT code often warns that a k-mesh, which is shifted off Γ, lacks the crystal's symmetry. For 107 bulk crystals with that warning, the HSE06 gaps were within 0.1 eV of VASP's. Its effect on the slabs is untested.", "warnings": ["Nothing tests how far the two crystals would react in time, or whether this interface could be grown. Other faces, endings or oxygen contents can give very different values."], "substrate": {"formula": "XeF2", "space_group": "I4/mmm", "lattice_lengths_A": [4.113, 4.113, 7.028], "face": "(110)", "cells_in_the_ending": 1, "outer_planes_before_relaxing": "XeF₂, XeF₂ at 2.9 Å", "on_the_relaxed_bare_face": "each element's outermost atom lies at a depth of 0.0 Å for F and 0.0 Å for Xe", "hse06_gap_eV": 3.88, "r2scan_rvv10_gap_without_spin_orbit_coupling_eV": 2.94, "spin_orbit_coupling_included": true, "bare_ionisation_energy_eV": 7.85, "bare_electron_affinity_eV": 3.97}, "film": {"formula": "KrF2", "space_group": "I4/mmm", "lattice_lengths_A": [4.014, 4.014, 6.481], "face": "(211)", "cells_in_the_ending": 1, "outer_planes_before_relaxing": "F, Kr at 0.5 Å, F at 1.0 Å, F at 1.7 Å", "on_the_relaxed_bare_face": "each element's outermost atom lies at a depth of 0.0 Å for F and 0.5 Å for Kr", "note": "The lattice lengths are the unstrained crystal's, and the bare levels the strained film's.", "hse06_gap_eV": 4.64, "r2scan_rvv10_gap_without_spin_orbit_coupling_eV": 3.28, "spin_orbit_coupling_included": true, "bare_ionisation_energy_eV": 9.58, "bare_electron_affinity_eV": 4.93}, "fit": "4 cells of KrF₂(211) on 6 of XeF₂(110), with [1-20] along [1-11], in 122.6 Å² and 258 atoms; the film is strained by +1.9% and −0.3% in the plane and +0.1% along its normal", "values": {"valence_offset_eV": -1.77, "conduction_offset_eV": -1.01, "work_of_separation_J_per_m2": 0.13, "shortest_distance_across_A": 2.92, "interface_dipole_eV": -0.04, "alignment": "staggered (type II), with the lower conduction edge in KrF₂ and the higher valence edge in XeF₂"}, "standard_errors": {}, "definitions": {"valence_offset_eV": "The film's valence edge less the substrate's.", "conduction_offset_eV": "The film's conduction edge less the substrate's.", "work_of_separation_J_per_m2": "The energy to part the interface into two relaxed slabs, with the film still strained.", "shortest_distance_across_A": "The shortest distance between an atom of the substrate and one of the film.", "interface_dipole_eV": "How far joining raises the film's levels against the substrate's, from where a common vacuum level puts them."}, "search": ["the learned potential PET-MAD, with D3's dispersion, relaxed 32 placings, and has a work of separation of 0.18 J/m² for this one", "XeF₂ ends, before relaxing and in one cell of its face, in XeF₂, XeF₂ at 2.9 Å", "KrF₂ ends, before relaxing and in one cell of its face, in F, Kr at 0.5 Å, F at 1.0 Å, F at 1.7 Å"], "other_endings": [], "bonding": "shortest distance across 2.92 Å (F–F, the film's atom first); contacts within 1.17 times their covalent radii and 0.7 Å of both atoms' shortest: none", "structure": {"cell_A": [[-9.122, 0.0, 0.0], [-2.002, -13.442, 0.0], [0.0, 0.0, 53.76]], "symbols": "Xe F F Xe F F Xe F F Xe F F Xe F F Xe F F Xe F F Xe F F Xe F F Xe F F Xe F F Xe F F Xe F F Xe F F Xe F F Xe F F Xe F F Xe F F Xe F F Xe F F Xe F F Xe F F Xe F F Xe F F Xe F F Xe F F Xe F F Xe F F Xe F F Xe F F Xe F F Xe F F Xe F F Xe F F Xe F F Xe F F Xe F F Xe F F Xe F F Xe F F Xe F F Xe F F F Kr F F Kr F F Kr F F Kr F F Kr F F Kr F F Kr F F Kr F F Kr F F Kr F F Kr F F Kr F F Kr F F Kr F F Kr F F Kr F F Kr F F Kr F F Kr F F Kr F F Kr F F Kr F F Kr F F Kr F F Kr F F Kr F F Kr F F Kr F F Kr F F Kr F F Kr F F Kr F F Kr F F Kr F F Kr F F Kr F F Kr F F Kr F F Kr F F Kr F F Kr F F Kr F F Kr F F Kr F", "substrate_atoms": 126, "positions_from_the_learned_potential_A": [[-2.86, -8.96, 6.89], [-4.42, -7.67, 6.88], [-6.71, -5.77, 6.85], [-5.57, -6.72, 9.9], [-7.13, -5.43, 9.87], [-4.0, -8.02, 9.88], [-2.86, -8.96, 12.87], [-4.41, -7.67, 12.87], [-6.71, -5.77, 12.87], [-5.56, -6.72, 15.78], [-7.12, -5.43, 15.78], [-4.0, -8.01, 15.78], [-2.86, -8.96, 18.68], [-4.41, -7.67, 18.68], [-6.71, -5.77, 18.68], [-5.54, -6.72, 21.71], [-7.11, -5.43, 21.74], [-3.98, -8.01, 21.68], [-7.45, -8.96, 24.51], [-4.46, -7.66, 24.74], [-6.73, -5.76, 25.08], [-3.71, -4.48, 6.89], [-5.27, -3.19, 6.88], [-7.57, -1.29, 6.85], [-6.42, -2.24, 9.9], [-7.98, -0.95, 9.87], [-4.85, -3.53, 9.88], [-3.71, -4.48, 12.87], [-5.27, -3.19, 12.87], [-7.56, -1.29, 12.87], [-6.42, -2.24, 15.78], [-7.97, -0.95, 15.78], [-4.86, -3.53, 15.78], [-3.71, -4.48, 18.68], [-5.27, -3.19, 18.68], [-7.56, -1.29, 18.68], [-6.41, -2.23, 21.67], [-7.97, -0.94, 21.65], [-4.84, -3.53, 21.65], [-8.27, -4.45, 24.85], [-5.23, -3.18, 24.59], [-7.56, -1.26, 24.59], [-7.42, -8.96, 6.89], [-8.98, -7.67, 6.88], [-2.15, -5.77, 6.85], [-1.01, -6.72, 9.9], [-2.57, -5.43, 9.87], [-8.56, -8.02, 9.88], [-7.42, -8.96, 12.87], [-8.97, -7.67, 12.87], [-2.15, -5.77, 12.87], [-1.0, -6.72, 15.78], [-2.56, -5.43, 15.78], [-8.57, -8.01, 15.78], [-7.42, -8.96, 18.68], [-8.97, -7.67, 18.68], [-2.15, -5.77, 18.68], [-10.12, -6.71, 21.65], [-2.56, -5.41, 21.65], [-8.55, -8.0, 21.62], [-2.9, -8.93, 24.86], [-9.0, -7.65, 24.56], [-2.1, -5.75, 24.6], [-8.27, -4.48, 6.89], [-0.71, -3.19, 6.88], [-3.0, -1.29, 6.85], [-1.86, -2.24, 9.9], [-3.42, -0.95, 9.87], [-9.42, -3.53, 9.88], [-8.27, -4.48, 12.87], [-0.71, -3.19, 12.87], [-3.0, -1.29, 12.87], [-1.85, -2.24, 15.78], [-3.41, -0.95, 15.78], [-9.42, -3.53, 15.78], [-8.27, -4.48, 18.68], [-0.71, -3.19, 18.68], [-3.0, -1.29, 18.68], [-1.83, -2.24, 21.68], [-3.4, -0.95, 21.74], [-9.39, -3.53, 21.64], [-3.66, -4.46, 24.58], [-0.67, -3.13, 24.62], [-3.01, -1.25, 25.0], [-2.01, -13.44, 6.89], [-3.57, -12.15, 6.88], [-5.86, -10.25, 6.85], [-4.72, -11.2, 9.9], [-6.28, -9.91, 9.87], [-3.15, -12.5, 9.88], [-2.0, -13.44, 12.87], [-3.56, -12.15, 12.87], [-5.86, -10.25, 12.87], [-4.71, -11.2, 15.78], [-6.27, -9.91, 15.78], [-3.15, -12.49, 15.78], [-2.0, -13.44, 18.68], [-3.56, -12.15, 18.68], [-5.86, -10.25, 18.68], [-4.71, -11.2, 21.64], [-6.28, -9.9, 21.6], [-3.15, -12.49, 21.63], [-6.58, -13.41, 24.9], [-3.57, -12.13, 24.58], [-5.88, -10.24, 24.5], [-6.57, -13.44, 6.89], [-8.13, -12.15, 6.88], [-10.42, -10.25, 6.85], [-9.28, -11.2, 9.9], [-1.72, -9.91, 9.87], [-7.71, -12.5, 9.88], [-6.56, -13.44, 12.87], [-8.12, -12.15, 12.87], [-10.42, -10.25, 12.87], [-9.27, -11.2, 15.78], [-1.71, -9.91, 15.78], [-7.71, -12.49, 15.78], [-6.56, -13.44, 18.68], [-8.12, -12.15, 18.68], [-10.42, -10.25, 18.68], [-9.27, -11.21, 21.7], [-1.7, -9.9, 21.72], [-7.71, -12.49, 21.7], [-2.01, -13.42, 24.58], [-8.13, -12.12, 24.78], [-10.45, -10.22, 24.95], [-2.01, -4.87, 46.91], [-2.06, -6.68, 46.27], [-8.46, -5.11, 45.64], [-8.41, -7.77, 45.1], [-5.64, -6.21, 44.45], [-2.85, -4.66, 43.84], [-9.16, -3.85, 43.05], [-9.1, -5.67, 42.51], [-9.03, -7.5, 41.98], [-6.16, -6.69, 41.09], [-3.51, -5.17, 40.57], [-0.85, -3.65, 40.05], [-9.8, -6.21, 39.36], [-7.15, -4.69, 38.83], [-7.27, -6.53, 38.31], [-1.54, -2.37, 37.63], [-1.67, -4.21, 37.1], [-1.79, -6.05, 36.58], [-7.97, -5.26, 35.89], [-8.1, -7.1, 35.37], [-5.44, -5.57, 34.85], [-2.49, -4.78, 34.16], [-8.96, -3.26, 33.64], [-9.02, -5.07, 33.06], [-6.23, -4.25, 32.16], [-6.12, -6.09, 31.7], [-3.29, -4.56, 31.27], [-0.57, -3.69, 30.39], [-9.64, -5.51, 29.82], [-7.12, -3.77, 28.75], [-6.85, -6.46, 28.68], [-6.75, -8.27, 28.1], [-1.47, -3.72, 27.33], [-8.35, -1.51, 46.91], [-8.4, -3.31, 46.27], [-5.68, -1.75, 45.64], [-5.63, -4.41, 45.1], [-2.86, -2.85, 44.45], [-9.2, -1.29, 43.84], [-6.37, -0.49, 43.05], [-6.32, -2.31, 42.51], [-6.25, -4.14, 41.98], [-3.38, -3.33, 41.09], [-0.73, -1.81, 40.57], [-7.19, -0.29, 40.05], [-7.02, -2.85, 39.36], [-4.37, -1.33, 38.83], [-4.49, -3.17, 38.31], [-9.89, -12.46, 37.63], [-8.01, -0.85, 37.1], [-8.14, -2.69, 36.58], [-5.18, -1.89, 35.89], [-5.32, -3.74, 35.37], [-2.66, -2.21, 34.85], [-8.83, -1.42, 34.16], [-8.18, -13.34, 33.64], [-6.24, -1.71, 33.07], [-3.41, -0.85, 32.14], [-3.36, -2.71, 31.71], [-0.57, -1.13, 30.98], [-6.71, -0.38, 30.45], [-6.91, -2.08, 29.63], [-4.09, -0.54, 28.74], [-4.14, -3.31, 28.81], [-4.11, -5.11, 28.18], [-7.28, -0.02, 27.32], [-7.57, -11.59, 46.91], [-7.62, -13.4, 46.27], [-4.9, -11.83, 45.64], [-2.85, -1.05, 45.1], [-2.08, -12.93, 44.45], [-8.42, -11.38, 43.84], [-5.6, -10.57, 43.05], [-5.54, -12.39, 42.51], [-3.47, -0.78, 41.98], [-2.6, -13.41, 41.09], [-9.07, -11.89, 40.57], [-6.41, -10.37, 40.05], [-6.24, -12.93, 39.36], [-3.59, -11.41, 38.83], [-3.71, -13.25, 38.31], [-7.1, -9.09, 37.63], [-7.23, -10.94, 37.1], [-7.36, -12.77, 36.58], [-4.41, -11.98, 35.89], [-2.53, -0.38, 35.37], [-1.88, -12.29, 34.85], [-8.05, -11.5, 34.16], [-5.4, -9.98, 33.64], [-5.45, -11.79, 33.08], [-2.56, -10.97, 32.21], [-2.57, -12.77, 31.6], [-8.89, -11.21, 30.91], [-5.92, -10.56, 30.41], [-6.01, -12.28, 29.6], [-3.19, -10.75, 29.05], [-3.18, -13.44, 28.12], [-1.33, -1.85, 27.73], [-6.65, -10.08, 27.48], [-4.79, -8.23, 46.91], [-4.84, -10.04, 46.27], [-2.12, -8.47, 45.64], [-2.07, -11.14, 45.1], [-8.42, -9.57, 44.45], [-5.64, -8.02, 43.84], [-2.81, -7.21, 43.05], [-2.76, -9.03, 42.51], [-2.69, -10.86, 41.98], [-8.94, -10.05, 41.09], [-6.29, -8.53, 40.57], [-3.63, -7.01, 40.05], [-3.46, -9.57, 39.36], [-9.93, -8.05, 38.83], [-10.06, -9.89, 38.31], [-4.32, -5.73, 37.63], [-4.45, -7.58, 37.1], [-4.58, -9.41, 36.58], [-1.62, -8.62, 35.89], [-1.76, -10.46, 35.37], [-8.22, -8.93, 34.85], [-5.27, -8.14, 34.16], [-2.62, -6.62, 33.64], [-2.67, -8.43, 33.07], [-8.9, -7.64, 32.26], [-8.89, -9.43, 31.61], [-6.03, -7.93, 31.2], [-3.24, -7.18, 30.4], [-3.2, -8.97, 29.73], [-9.59, -7.32, 29.23], [-9.68, -9.75, 28.04], [-9.5, -11.6, 27.7], [-4.02, -6.91, 27.52]], "relaxed_positions_A": [[-2.86, -8.96, 6.89], [-4.42, -7.67, 6.88], [-6.71, -5.77, 6.85], [-5.57, -6.72, 9.9], [-7.13, -5.43, 9.87], [-4.0, -8.02, 9.88], [-2.86, -8.96, 12.87], [-4.41, -7.67, 12.87], [-6.71, -5.77, 12.87], [-5.56, -6.72, 15.78], [-7.12, -5.43, 15.78], [-4.0, -8.01, 15.78], [-2.86, -8.96, 18.68], [-4.41, -7.67, 18.68], [-6.71, -5.77, 18.68], [-5.56, -6.71, 21.67], [-7.11, -5.43, 21.71], [-4.01, -7.99, 21.66], [-7.45, -8.96, 24.45], [-4.44, -7.66, 24.6], [-6.74, -5.74, 24.93], [-3.71, -4.48, 6.89], [-5.27, -3.19, 6.88], [-7.57, -1.29, 6.85], [-6.42, -2.24, 9.9], [-7.98, -0.95, 9.87], [-4.85, -3.53, 9.88], [-3.71, -4.48, 12.87], [-5.27, -3.19, 12.87], [-7.56, -1.29, 12.87], [-6.42, -2.24, 15.78], [-7.97, -0.95, 15.78], [-4.86, -3.53, 15.78], [-3.71, -4.48, 18.68], [-5.27, -3.19, 18.68], [-7.56, -1.29, 18.68], [-6.42, -2.22, 21.64], [-7.97, -0.94, 21.62], [-4.87, -3.5, 21.64], [-8.27, -4.44, 24.79], [-5.24, -3.16, 24.53], [-7.6, -1.24, 24.53], [-7.42, -8.96, 6.89], [-8.98, -7.67, 6.88], [-2.15, -5.77, 6.85], [-1.01, -6.72, 9.9], [-2.57, -5.43, 9.87], [-8.56, -8.02, 9.88], [-7.42, -8.96, 12.87], [-8.97, -7.67, 12.87], [-2.15, -5.77, 12.87], [-1.0, -6.72, 15.78], [-2.56, -5.43, 15.78], [-8.57, -8.01, 15.78], [-7.42, -8.96, 18.68], [-8.97, -7.67, 18.68], [-2.15, -5.77, 18.68], [-10.13, -6.7, 21.63], [-2.56, -5.42, 21.63], [-8.58, -7.99, 21.61], [-2.9, -8.93, 24.79], [-8.99, -7.67, 24.49], [-2.14, -5.72, 24.53], [-8.27, -4.48, 6.89], [-0.71, -3.19, 6.88], [-3.0, -1.29, 6.85], [-1.86, -2.24, 9.9], [-3.42, -0.95, 9.87], [-9.42, -3.53, 9.88], [-8.27, -4.48, 12.87], [-0.71, -3.19, 12.87], [-3.0, -1.29, 12.87], [-1.85, -2.24, 15.78], [-3.41, -0.95, 15.78], [-9.42, -3.53, 15.78], [-8.27, -4.48, 18.68], [-0.71, -3.19, 18.68], [-3.0, -1.29, 18.68], [-1.85, -2.22, 21.69], [-3.4, -0.94, 21.73], [-9.42, -3.51, 21.67], [-3.68, -4.43, 24.5], [-0.67, -3.13, 24.66], [-3.05, -1.24, 24.98], [-2.01, -13.44, 6.89], [-3.57, -12.15, 6.88], [-5.86, -10.25, 6.85], [-4.72, -11.2, 9.9], [-6.28, -9.91, 9.87], [-3.15, -12.5, 9.88], [-2.0, -13.44, 12.87], [-3.56, -12.15, 12.87], [-5.86, -10.25, 12.87], [-4.71, -11.2, 15.78], [-6.27, -9.91, 15.78], [-3.15, -12.49, 15.78], [-2.0, -13.44, 18.68], [-3.56, -12.15, 18.68], [-5.86, -10.25, 18.68], [-4.72, -11.2, 21.63], [-6.27, -9.92, 21.6], [-3.16, -12.48, 21.63], [-6.61, -13.41, 24.92], [-3.59, -12.13, 24.56], [-5.91, -10.24, 24.46], [-6.57, -13.44, 6.89], [-8.13, -12.15, 6.88], [-10.42, -10.25, 6.85], [-9.28, -11.2, 9.9], [-1.72, -9.91, 9.87], [-7.71, -12.5, 9.88], [-6.56, -13.44, 12.87], [-8.12, -12.15, 12.87], [-10.42, -10.25, 12.87], [-9.27, -11.2, 15.78], [-1.71, -9.91, 15.78], [-7.71, -12.49, 15.78], [-6.56, -13.44, 18.68], [-8.12, -12.15, 18.68], [-10.42, -10.25, 18.68], [-9.28, -11.21, 21.7], [-1.7, -9.92, 21.71], [-7.73, -12.48, 21.71], [-2.03, -13.41, 24.54], [-8.16, -12.13, 24.87], [-10.47, -10.22, 24.96], [-1.72, -4.79, 46.39], [-1.77, -6.59, 45.75], [-8.17, -5.03, 45.12], [-8.13, -7.69, 44.58], [-5.36, -6.13, 43.93], [-2.57, -4.57, 43.32], [-8.87, -3.77, 42.53], [-8.81, -5.59, 41.99], [-8.75, -7.42, 41.47], [-5.88, -6.61, 40.57], [-3.23, -5.09, 40.05], [-0.57, -3.57, 39.53], [-9.52, -6.13, 38.84], [-6.87, -4.61, 38.32], [-6.99, -6.45, 37.79], [-1.26, -2.29, 37.11], [-1.39, -4.13, 36.58], [-1.51, -5.97, 36.06], [-7.68, -5.17, 35.37], [-7.81, -7.02, 34.85], [-5.15, -5.49, 34.33], [-2.2, -4.7, 33.64], [-8.67, -3.18, 33.12], [-8.74, -5.0, 32.6], [-5.98, -4.2, 31.91], [-5.99, -6.04, 31.44], [-3.23, -4.56, 30.92], [-0.56, -3.7, 30.15], [-9.69, -5.53, 29.63], [-6.95, -3.99, 29.04], [-6.98, -6.59, 28.52], [-6.96, -8.41, 28.01], [-1.55, -3.75, 27.38], [-8.07, -1.43, 46.39], [-8.12, -3.23, 45.75], [-5.39, -1.67, 45.12], [-5.35, -4.33, 44.58], [-2.57, -2.77, 43.93], [-8.91, -1.21, 43.32], [-6.09, -0.41, 42.53], [-6.03, -2.23, 41.99], [-5.97, -4.06, 41.47], [-3.1, -3.25, 40.57], [-0.44, -1.73, 40.05], [-6.91, -0.21, 39.53], [-6.74, -2.77, 38.84], [-4.09, -1.25, 38.32], [-4.21, -3.09, 37.79], [-9.6, -12.37, 37.11], [-7.73, -0.77, 36.58], [-7.85, -2.61, 36.06], [-4.9, -1.81, 35.37], [-5.03, -3.66, 34.85], [-2.37, -2.13, 34.33], [-8.54, -1.34, 33.64], [-7.9, -13.26, 33.12], [-5.96, -1.64, 32.6], [-3.18, -0.87, 31.86], [-3.21, -2.71, 31.39], [-0.49, -1.14, 30.8], [-6.84, -0.35, 30.11], [-6.89, -2.18, 29.58], [-4.06, -0.64, 29.01], [-4.23, -3.29, 28.47], [-4.26, -5.14, 28.03], [-7.48, -0.16, 27.3], [-7.29, -11.51, 46.39], [-7.34, -13.32, 45.75], [-4.61, -11.75, 45.12], [-2.56, -0.97, 44.58], [-1.79, -12.85, 43.93], [-8.13, -11.3, 43.32], [-5.31, -10.49, 42.53], [-5.25, -12.31, 41.99], [-3.19, -0.7, 41.47], [-2.32, -13.33, 40.57], [-8.79, -11.81, 40.05], [-6.13, -10.29, 39.53], [-5.96, -12.85, 38.84], [-3.31, -11.33, 38.32], [-3.43, -13.17, 37.79], [-6.82, -9.01, 37.11], [-6.95, -10.86, 36.58], [-7.07, -12.69, 36.06], [-4.12, -11.9, 35.37], [-2.25, -0.29, 34.85], [-1.59, -12.21, 34.33], [-7.76, -11.42, 33.64], [-5.11, -9.9, 33.12], [-5.18, -11.73, 32.61], [-2.42, -10.93, 31.85], [-2.45, -12.76, 31.33], [-8.8, -11.23, 30.83], [-5.99, -10.45, 30.15], [-6.02, -12.27, 29.58], [-3.27, -10.76, 29.06], [-3.32, -13.45, 28.05], [-1.44, -1.88, 27.72], [-6.92, -10.23, 27.46], [-4.5, -8.15, 46.39], [-4.56, -9.96, 45.75], [-1.83, -8.39, 45.12], [-1.79, -11.05, 44.58], [-8.14, -9.49, 43.93], [-5.35, -7.94, 43.32], [-2.53, -7.13, 42.53], [-2.47, -8.95, 41.99], [-2.41, -10.78, 41.47], [-8.66, -9.97, 40.57], [-6.01, -8.45, 40.05], [-3.35, -6.93, 39.53], [-3.18, -9.49, 38.84], [-9.65, -7.97, 38.32], [-9.77, -9.81, 37.79], [-4.04, -5.65, 37.11], [-4.17, -7.49, 36.58], [-4.29, -9.33, 36.06], [-1.34, -8.54, 35.37], [-1.47, -10.38, 34.85], [-7.93, -8.85, 34.33], [-4.98, -8.06, 33.64], [-2.33, -6.54, 33.12], [-2.39, -8.37, 32.61], [-8.76, -7.57, 31.88], [-8.78, -9.4, 31.36], [-6.0, -7.89, 30.96], [-3.26, -7.13, 30.2], [-3.26, -8.95, 29.63], [-9.71, -7.36, 29.11], [-9.75, -9.91, 28.22], [-9.63, -11.76, 27.76], [-4.27, -6.97, 27.52]], "largest_force_eV_per_A": 0.118}, "notes_on_the_results": {"warnings": ["XeF₂ relaxed to a volume 9% under that of the measured structure from which it started.", "KrF₂ relaxed to a volume 8% under that of the measured structure from which it started."]}, "run_times": ["structure search with the learned potential PET-MAD and D3 (258 atoms): 834 s on 16 vCPUs (Intel Xeon).", "r²SCAN+rVV10 potentials and edges of a bulk crystal in our DFT code, 2 runs (3 atoms): 4 to 5 s each on 16 vCPUs (AMD EPYC).", "HSE06 band edges of a bulk crystal in our DFT code, 2 runs (3 atoms): 5 to 7 s each on 16 vCPUs (AMD EPYC).", "r²SCAN+rVV10 relaxation of a slab in our DFT code, 3 runs (126 to 258 atoms): 143 to 1,977 s each on 16 vCPUs (AMD EPYC, Intel Xeon).", "r²SCAN+rVV10 single point of a slab in our DFT code (258 atoms): 138 s on 60 vCPUs (Intel Xeon).", "r²SCAN+rVV10 single point of a slab in our DFT code, 2 runs (126 to 132 atoms): 81 to 144 s each on 16 vCPUs (AMD EPYC, Intel Xeon)."]}